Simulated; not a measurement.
{"material": "amorphous Hf₄₄Ba₂₇Si₂₀Al₉ oxide", "nominal_atomic_percent": {"Al": 3.35, "Ba": 10.06, "Hf": 16.39, "O": 62.76, "Si": 7.45}, "how_its_cells_were_made": "The learned potential PET-MAD-S 1.6 cooled 6 melts of about 99 atoms (starting temperature 4400 to 4500 K) at 98 to 99 K/ps, with its pressure corrected to DFT's, to 45% of their starting temperature, and then to 300 K in a few ps. VASP, in r²SCAN+rVV10 without spin, then relaxed each glass's atoms and volume at 0 K. Springs kept the hot anions from pairing. So fast a quench leaves more disorder than a real glass has, and the composition may really crystallise or unmix.", "cell": "Number 5 of 6. One cell's values scatter about the glass's.", "atoms_in_the_cell": {"Al": 2, "Ba": 10, "Hf": 16, "O": 61, "Si": 8}, "structure": {"method": "A learned potential's quench, last relaxed in r²SCAN+rVV10 by our DFT code.", "cubic_cell_side_angstrom": 11.226, "positions_angstrom": {"Al": [[9.21, 6.47, 9.96], [6.44, 6.14, 8.93]], "Ba": [[2.85, 7.83, 10.32], [0.54, 7.73, 1.88], [8.14, 7.23, 2.81], [7.64, 9.84, 6.12], [4.83, 10.26, 2.53], [10.63, 3.31, 0.82], [6.18, 2.85, 3.62], [2.57, 8.45, 4.65], [3.84, 3.81, 8.64], [8.14, 2.91, 8.32]], "Hf": [[1.16, 5.92, 6.83], [4.75, 6.72, 2.15], [5.35, 6.44, 5.78], [1.85, 1.43, 2.92], [2.92, 4.66, 4.5], [10.75, 8.88, 8.05], [10.02, 2.16, 4.79], [0.09, 1.02, 8.07], [9.08, 6.13, 6.49], [9.7, 9.91, 10.96], [7.28, 1.42, 0.26], [8.54, 10.96, 2.74], [6.74, 4.7, 0.36], [4.68, 11.09, 9.78], [2.89, 1.0, 5.66], [11.06, 4.98, 4.04]], "O": [[1.12, 7.76, 7.76], [10.11, 10.61, 8.99], [6.8, 0.56, 1.95], [1.63, 5.75, 0.54], [0.29, 9.33, 4.15], [3.68, 1.5, 1.88], [8.74, 1.8, 3.33], [1.09, 0.83, 1.14], [7.02, 1.71, 6.43], [9.45, 4.14, 5.14], [6.5, 0.93, 9.77], [10.83, 6.48, 5.51], [5.58, 2.86, 0.77], [10.14, 7.97, 9.82], [1.26, 4.27, 5.64], [4.94, 7.36, 3.98], [9.53, 11.03, 4.66], [3.02, 6.18, 6.04], [2.87, 3.46, 0.36], [2.91, 2.59, 4.3], [5.51, 10.93, 7.49], [4.3, 1.93, 6.99], [6.38, 5.3, 2.24], [1.46, 4.91, 8.64], [5.3, 5.89, 7.67], [9.34, 8.09, 6.97], [5.53, 9.9, 11.05], [0.55, 0.84, 4.64], [7.93, 9.06, 10.73], [4.89, 4.64, 5.01], [10.39, 5.16, 10.15], [10.18, 5.67, 2.47], [7.38, 6.48, 5.53], [7.36, 9.72, 3.63], [0.22, 3.02, 3.34], [10.45, 5.01, 7.59], [9.07, 0.52, 0.39], [4.32, 5.69, 0.23], [5.11, 8.5, 6.44], [0.02, 10.4, 6.64], [3.99, 1.67, 10.31], [1.56, 5.99, 3.69], [6.24, 4.55, 9.66], [0.57, 9.73, 11.19], [10.89, 2.83, 9.13], [3.91, 9.51, 8.72], [2.67, 11.15, 3.81], [5.92, 7.56, 9.82], [1.2, 0.6, 9.71], [3.14, 10.32, 6.38], [8.11, 3.24, 0.21], [3.06, 10.56, 11.1], [9.54, 9.49, 1.75], [5.06, 0.6, 5.01], [6.14, 7.92, 1.25], [1.66, 1.56, 7.08], [8.19, 6.12, 8.46], [8.05, 6.16, 0.01], [3.26, 7.98, 1.83], [3.52, 4.91, 2.47], [9.9, 1.73, 6.77]], "Si": [[4.04, 2.33, 0.56], [5.57, 1.08, 6.46], [4.37, 9.7, 7.19], [11.07, 10.58, 5.01], [1.51, 11.08, 11.09], [11.16, 4.42, 8.94], [6.44, 8.54, 10.99], [2.97, 5.0, 0.9]]}}, "density": {"method": "The volume that VASP's r²SCAN+rVV10 gave after the learned potential's quench.", "known_error": "It was 4% from the measured density (root mean square) in 45 oxide glasses and dense films.", "g_per_cm3": 6.44}, "thermal_conductivity": {"method": "Calculated by the harmonic theory of Allen and Feldman, in r²SCAN+rVV10 without spin, by our plane-wave PAW DFT code. That relaxed the cell's atoms again at its volume, to 0.003 eV/Å, and found its force constants by perturbation theory, at 500 eV and Γ. They were interpolated to 4×4×4 wavevectors, with the long-ranged forces of the Born charges. A mode's diffusivity sums its couplings to the others by the heat flux, and we gave that sum's delta function a Gaussian's standard deviation of 1.1 meV, which is four spacings of the lower half of the modes. The modes have Bose–Einstein statistics, and the structure is frozen at every temperature. Anharmonicity, the long free paths of sound waves, any electrons' heat and a film's interfaces are left out.", "known_error": "It usually reads low, and it failed its check on films. For about 55 bulk oxide glasses at room temperature, it gave a median 0.8 of the measured value, and 0.65 to 1.1 for eight in ten. About a quarter of those were measured as diffusivities, which we multiplied by our own heat capacities. For 19 oxide and nitride films the median was 0.8 too, but that range was 0.5 to 1.6, and it predicted the changes between one laboratory's films no better than assuming none. In–Zn and In–Ga–Zn oxides read 0.45 to 0.75, and no oxide of Hf or Zr could be checked. Other temperatures are nearly unchecked, and the cold values can be much lower still, as Si₃N₄'s was at 100 K.", "at_300_k_w_per_m_k": 0.537, "along_x_y_and_z_at_300_k_w_per_m_k": [0.54, 0.547, 0.525], "by_temperature_w_per_m_k": {"100 K": 0.311, "150 K": 0.398, "200 K": 0.461, "250 K": 0.505, "300 K": 0.537, "400 K": 0.578, "500 K": 0.601, "600 K": 0.615}}, "dielectric_response": {"method": "Perturbation theory in r²SCAN+rVV10 by our DFT code, on a shifted 2×2×2 mesh, with the ions' part from the harmonic modes at Γ. One soft mode can dominate that part in a cell.", "known_error": "These weren't themselves checked against measurements. In 356 oxide cells both constants were a median 2% above those of a method in VASP, whose static constant erred by about 25% against measured oxides. That one was 1.6 to 1.8 times too high for five of nine films with much La or Zr, and only 0.4 to 0.6 of the four highest measured constants, those of Nb₂O₅, SrTa₂O₆, LaLuO₃ and a bismuth borate.", "electronic_dielectric_constant": 3.44, "static_dielectric_constant": 15.0, "mean_born_charges_e": {"Al": 2.85, "Ba": 2.77, "Hf": 4.54, "O": -2.17, "Si": 3.25}}, "run_times": ["r²SCAN+rVV10 relaxation, perturbation theory with a field and Allen–Feldman sums in our DFT code (97 atoms): 674 s on 16 vCPUs (AMD EPYC)."]}